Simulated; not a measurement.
{"formula": "BaHgZnF6", "space_group": "P312", "property": "effective masses", "method": {"name": "r²SCAN without spin–orbit coupling or phonons, as the bare bands' conductivity masses, averaged over each edge's carriers at 300 K", "program": "The DFT code and BoltzTraP2 26.3.1", "known_error": "We have no test on bands as narrow as its holes', whose masses depend strongly on the functional, and whose real carriers often hop as small polarons, while in our tests the electrons' masses of 12 semiconductors were 8% off HSE06's."}, "notes": ["A carrier's mass is the harmonic mean over directions.", "The distance to the next band is the least at one k-point, among the states within 0.1 eV of the edge.", "Spin–orbit coupling on its heavy atoms can change the masses markedly.", "Coordinates of k are in the reciprocal axes of the conventional cell.", "The remaining notes are on the crystal's structure and ground state.", "The gap of a halide in r²SCAN is typically 25 to 35% too narrow, by our tests."], "structure": {"cell": {"a": 5.729, "c": 5.472}, "sites": [["Ba", "1a", 0, 0, 0], ["Hg", "1d", "1/3", "2/3", 0.5], ["Zn", "1f", "2/3", "1/3", 0.5], ["F", "6l", 0.3807, 0.0347, 0.7114]], "relaxed_in": "r²SCAN", "starting_structure": "a calculated one from the Alexandria database"}, "values": {"electron_mass_mₑ": 0.71, "electron_masses_by_direction_mₑ": {"in the ab plane": 0.67, "along c": 0.82}, "electron_density_of_states_mass_mₑ": 0.7, "effective_density_of_conduction_states_at_300_K_per_cm3": 1.5e+19, "conduction_bottom_at": "Γ", "distance_to_the_next_conduction_band_eV": 4.42, "hole_mass_mₑ": 11, "hole_masses_by_direction_mₑ": {"in the ab plane": 8.4, "along c": 34}, "hole_density_of_states_mass_mₑ": 14, "effective_density_of_valence_states_at_300_K_per_cm3": 1.3e+21, "valence_top_at": "near k = (0.34, 0.33, 0.1)", "distance_to_the_next_valence_band_eV": 0.0}, "ground_state": {"method": "r²SCAN", "program": "dft", "energy_above_hull_meV_per_atom": 58, "magnetic_order": "none"}, "run_times": {"this_property": ["r²SCAN single point with band energies, 4 runs (9 atoms, 80 k-points): from 11 s (bands at 1 k-point) to 21 s (bands at 117 k-points) on 4 vCPUs (Intel Xeon), summing to 62 s.", "r²SCAN single point with band energies, 2 runs (9 atoms, 80 k-points, bands at 320 k-points): 10 to 14 s each on 16 vCPUs.", "BoltzTraP2, band interpolation and Boltzmann transport (9 atoms, 5 bands, 158 irreducible k-points): 8 s on 4 vCPUs (AMD EPYC).", "Together these used 11 vCPU-minutes."]}}